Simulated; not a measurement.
{"formula": "Mg2MoCo5B2", "space_group": "P4/mbm", "property": "electric field gradients and quadrupole couplings", "method": {"name": "r²SCAN", "program": "dft", "known_error": "In our tests on 74 crystals, none a known magnet or with a U, 83 quadrupole couplings lay typically 10% from the measured ones, but small ones can be far off, and in four salts with nearly degenerate d orbitals Fe's Mössbauer splittings were mostly 1.6 to 3 times too large."}, "notes": ["The gradients are for atoms at rest. Vzz is the tensor's principal value of largest size. A coupling is the size of eQVzz/h, for the isotope's tabulated quadrupole moment Q (Stone, IAEA, INDC(NDS)-0833, 2021). A site's number counts its element's sites in the structure's order.", "The remaining notes are on the crystal's structure and ground state.", "r²SCAN puts the magnetic metals Cr, Fe and Co too low in energy beside many of their compounds, so one that has been made can seem unstable, most of all where that element is among its competing phases.", "r²SCAN can give a metal moments that are too large, or that the real one lacks, and can choose the wrong order."], "caution": "Some of these results are doubtful; see the notes after them.", "values": {"sites": {"Mg": {"Vzz_1e21_V_per_m2": -0.21, "asymmetry": 0.85, "isotope": "25Mg", "quadrupole_coupling_size_MHz": 1.01, "highest_NQR_line_MHz": 0.274}, "Mo": {"Vzz_1e21_V_per_m2": -6.02, "asymmetry": 0.0, "isotope": "95Mo", "quadrupole_coupling_size_MHz": 3.2, "highest_NQR_line_MHz": 0.961}, "Co1": {"Vzz_1e21_V_per_m2": 2.64, "asymmetry": 0.57, "isotope": "59Co", "quadrupole_coupling_size_MHz": 26.8, "highest_NQR_line_MHz": 5.54}, "Co2": {"Vzz_1e21_V_per_m2": -1.78, "asymmetry": 0.09, "isotope": "59Co", "quadrupole_coupling_size_MHz": 18.0, "highest_NQR_line_MHz": 3.86}, "B": {"Vzz_1e21_V_per_m2": -0.29, "asymmetry": 0.23, "Vzz_axis": "along c", "isotope": "11B", "quadrupole_coupling_size_MHz": 0.289, "highest_NQR_line_MHz": 0.146}}}, "structure": {"cell": {"a": 8.827, "c": 2.819}, "sites": [["Mg", "4g", 0.1776, 0.6776, 0], ["Mo", "2a", 0, 0, 0], ["Co", "2c", 0, 0.5, 0.5], ["Co", "8j", 0.0684, 0.2242, 0.5], ["B", "4g", 0.3823, 0.8823, 0]], "relaxed_in": "r²SCAN", "starting_structure": "a calculated one from the Alexandria database"}, "ground_state": {"method": "r²SCAN", "program": "dft", "energy_above_hull_meV_per_atom": 125, "magnetic_order": "ferrimagnetic", "kind_of_order_is_decided_in_this_method": false}, "notes_on_the_results": {"notes": ["By Löwdin's projections, B's p orbital along the axis of Vzz holds 0.95 electrons, and the two across it 1.00 each on average. These counts move charge from anions to cations, so they compare only between sites with like neighbours, and to about 0.03 electron. In our tests an imbalance of under 0.2 electron followed the gradient poorly.", "At Mg, Mo, Co1 and Co2, a coarser mesh of k-points may change the gradient by up to a quarter, or by 0.04 × 10²¹ V/m² where it is small.", "The gradients are those of the magnetic state, whose order, uneven filling of the orbitals or slight distortion can give a site a gradient or an asymmetry that the structure's symmetry forbids. Where it makes a site's atoms differ, the largest is given. Vzz runs from −1.78 to −1.69 at Co2. An NQR line leaves out the hyperfine field of that order, which would split it.", "Where the asymmetry is near 1, Vzz's sign and axis say little."]}, "run_times": {"this_property": ["r²SCAN single point with electric field gradients, 2 runs (20 atoms, spin-polarised): 80 s (384 k-points) and 3.5 min (800 k-points) on 16 vCPUs (Intel Xeon).", "r²SCAN single point (20 atoms, 384 k-points, spin-polarised): 77 s on 16 vCPUs (Intel Xeon).", "Together these used 97 vCPU-minutes."]}}